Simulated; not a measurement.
{"material": "amorphous Nb₀.₆P₀.₄O₂.₅ on GaN", "family": "amorphous insulators on GaN and silicon carbide", "design": {"channel": "GaN", "host": "Nb", "guest": "P", "share": 0.4, "nitrogen": 0}, "what": "one periodic stack of amorphous Nb₀.₆P₀.₄O₂.₅ and GaN(0001), with two interfaces", "formula": "Ga120Nb18H18N120O84P12", "method": "Quenched from the melt with the learned potential PET-MAD, and partly relaxed in r²SCAN with the channel's inner planes held. The barriers use this stack's line-up, HSE06 edges for the channel, and dielectric-dependent PBE0 edges for the vibrating glass. The channel is two mirrored halves, whose backs are capped with hydrogen and face each other across a gap.", "check_against_measurements": {"summary": "Barriers for holes were compared with 18 photoemission values from three groups, mostly of simple oxides on GaN. A change of insulator within one group's values was 0.63 eV off, against 1.03 eV for predicting no change, but among the metal oxides alone it was hardly better than predicting no change. Barriers for electrons failed the same check (1.6 eV off, no better than no change), and oxynitrides, the interface's own dipole and the other properties are unchecked.", "properties": {"barrier for holes": {"bar": "missed, with an error in a change of 0.63 eV, where 0.5 was allowed and predicting no change gives 1.03", "least_change_taken_as_resolved": "0.65 eV"}}, "failed": {"barrier for electrons": "an error in a change of 1.63 eV, against a bar of 0.50 and 1.60 for predicting no change"}}, "known_limit": "Against 12 measured cases on GaN and SiC, ten of this method's conduction edges were within about 0.8 eV, as often high as low. MgO's was about 3 eV too low, and that of an oxide of Al and Ti 1.5 eV too high. So a change in the barrier for electrons between insulators was no better than predicting none.", "caveats": ["By our own rule, a cell is partly crystallised if its cations' strongest Bragg peak is over half a perfect crystal's. Glassy ones have 0.15 to 0.4 of it, and some lie between.", "The hybrid's gaps of these glasses can miss those of real films by about 2 eV either way. Silica's is 9.9 eV against a measured 8.9 (Afanas'ev and Stesmans, 2000), and MgO's barriers on GaN are 2.3 eV for holes and 0.1 for electrons, against a measured 1.2 and 2.8 (Supardan and colleagues, 2019)."], "quench_ps": 13.8, "partly_crystallised": false, "strongest_bragg_peak_of_the_cations": 0.252, "barriers_ev": {"electrons": 0.845, "holes": 1.767}, "r2scan_gap_at_one_k_point_ev": 2.137, "largest_force_left_ev_angstrom": 0.087, "structure_from_learned_potential": {"lattice_angstrom": [[9.567, 5.524, 0.0], [-9.567, 5.524, 0.0], [0.0, 0.0, 47.943]], "sites_fractional": [["Ga", 0.0076, 0.4995, 0.5841], ["Ga", 0.1678, 0.8289, 0.5844], ["Ga", 0.9987, 0.9949, 0.5838], ["Ga", 0.1641, 0.322, 0.5882], ["Ga", 0.3371, 0.664, 0.5848], ["Ga", 0.3298, 0.1586, 0.585], ["Ga", 0.4999, 0.4868, 0.587], ["Ga", 0.6654, 0.8261, 0.5848], ["Ga", 0.4996, 0.9926, 0.5837], ["Ga", 0.6749, 0.3386, 0.5835], ["Ga", 0.8342, 0.664, 0.5844], ["Ga", 0.8285, 0.1664, 0.5888], ["N", 0.1725, 0.6653, 0.5703], ["N", 0.334, 0.9961, 0.5717], ["N", 0.1662, 0.1626, 0.571], ["N", 0.3325, 0.4902, 0.5746], ["N", 0.5021, 0.827, 0.5702], ["N", 0.4993, 0.3241, 0.5718], ["N", 0.6612, 0.6559, 0.5718], ["N", 0.8311, 0.9998, 0.5736], ["N", 0.6669, 0.1663, 0.5724], ["N", 0.8433, 0.503, 0.5704], ["N", 0.0017, 0.8307, 0.5712], ["N", 0.9993, 0.3248, 0.5736], ["Ga", 0.1677, 0.6667, 0.5306], ["Ga", 0.3333, 0.9997, 0.5311], ["Ga", 0.1669, 0.1669, 0.531], ["Ga", 0.3331, 0.4981, 0.5324], ["Ga", 0.4999, 0.832, 0.5305], ["Ga", 0.4995, 0.3321, 0.5311], ["Ga", 0.6653, 0.6648, 0.5313], ["Ga", 0.8327, 0.0007, 0.5319], ["Ga", 0.6673, 0.1667, 0.5314], ["Ga", 0.8353, 0.5011, 0.5304], ["Ga", 0.0005, 0.833, 0.5308], ["Ga", 1.0, 0.3312, 0.5321], ["N", 0.0, 0.5, 0.5177], ["N", 0.1667, 0.8333, 0.5177], ["N", 0.0, 0.0, 0.5177], ["N", 0.1667, 0.3333, 0.5177], ["N", 0.3333, 0.6667, 0.5177], ["N", 0.3333, 0.1667, 0.5177], ["N", 0.5, 0.5, 0.5177], ["N", 0.6667, 0.8333, 0.5177], ["N", 0.5, 0.0, 0.5177], ["N", 0.6667, 0.3333, 0.5177], ["N", 0.8333, 0.6667, 0.5177], ["N", 0.8333, 0.1667, 0.5177], ["Ga", 0.0, 0.5, 0.4769], ["Ga", 0.1667, 0.8333, 0.4769], ["Ga", 0.0, 0.0, 0.4769], ["Ga", 0.1667, 0.3333, 0.4769], ["Ga", 0.3333, 0.6667, 0.4769], ["Ga", 0.3333, 0.1667, 0.4769], ["Ga", 0.5, 0.5, 0.4769], ["Ga", 0.6667, 0.8333, 0.4769], ["Ga", 0.5, 0.0, 0.4769], ["Ga", 0.6667, 0.3333, 0.4769], ["Ga", 0.8333, 0.6667, 0.4769], ["Ga", 0.8333, 0.1667, 0.4769], ["N", 0.1667, 0.6667, 0.4635], ["N", 0.3333, 1.0, 0.4635], ["N", 0.1667, 0.1667, 0.4635], ["N", 0.3333, 0.5, 0.4635], ["N", 0.5, 0.8333, 0.4635], ["N", 0.5, 0.3333, 0.4635], ["N", 0.6667, 0.6667, 0.4635], ["N", 0.8333, 1.0, 0.4635], ["N", 0.6667, 0.1667, 0.4635], ["N", 0.8333, 0.5, 0.4635], ["N", 0.0, 0.8333, 0.4635], ["N", 1.0, 0.3333, 0.4635], ["Ga", 0.1667, 0.6667, 0.4227], ["Ga", 0.3333, 1.0, 0.4227], ["Ga", 0.1667, 0.1667, 0.4227], ["Ga", 0.3333, 0.5, 0.4227], ["Ga", 0.5, 0.8333, 0.4227], ["Ga", 0.5, 0.3333, 0.4227], ["Ga", 0.6667, 0.6667, 0.4227], ["Ga", 0.8333, 1.0, 0.4227], ["Ga", 0.6667, 0.1667, 0.4227], ["Ga", 0.8333, 0.5, 0.4227], ["Ga", 0.0, 0.8333, 0.4227], ["Ga", 1.0, 0.3333, 0.4227], ["N", 0.0, 0.5, 0.4094], ["N", 0.1667, 0.8333, 0.4094], ["N", 0.0, 0.0, 0.4094], ["N", 0.1667, 0.3333, 0.4094], ["N", 0.3333, 0.6667, 0.4094], ["N", 0.3333, 0.1667, 0.4094], ["N", 0.5, 0.5, 0.4094], ["N", 0.6667, 0.8333, 0.4094], ["N", 0.5, 0.0, 0.4094], ["N", 0.6667, 0.3333, 0.4094], ["N", 0.8333, 0.6667, 0.4094], ["N", 0.8333, 0.1667, 0.4094], ["Ga", 0.0, 0.5, 0.3685], ["Ga", 0.1667, 0.8333, 0.3685], ["Ga", 0.0, 0.0, 0.3685], ["Ga", 0.1667, 0.3333, 0.3685], ["Ga", 0.3333, 0.6667, 0.3685], ["Ga", 0.3333, 0.1667, 0.3685], ["Ga", 0.5, 0.5, 0.3685], ["Ga", 0.6667, 0.8333, 0.3685], ["Ga", 0.5, 0.0, 0.3685], ["Ga", 0.6667, 0.3333, 0.3685], ["Ga", 0.8333, 0.6667, 0.3685], ["Ga", 0.8333, 0.1667, 0.3685], ["N", 0.1667, 0.6667, 0.3552], ["N", 0.3333, 1.0, 0.3552], ["N", 0.1667, 0.1667, 0.3552], ["N", 0.3333, 0.5, 0.3552], ["N", 0.5, 0.8333, 0.3552], ["N", 0.5, 0.3333, 0.3552], ["N", 0.6667, 0.6667, 0.3552], ["N", 0.8333, 1.0, 0.3552], ["N", 0.6667, 0.1667, 0.3552], ["N", 0.8333, 0.5, 0.3552], ["N", 0.0, 0.8333, 0.3552], ["N", 1.0, 0.3333, 0.3552], ["H", 0.3333, 1.0, 0.3339], ["H", 0.1667, 0.1667, 0.3339], ["H", 0.3333, 0.5, 0.3339], ["H", 0.5, 0.8333, 0.3339], ["H", 0.6667, 0.6667, 0.3339], ["H", 0.6667, 0.1667, 0.3339], ["H", 0.8333, 0.5, 0.3339], ["H", 0.0, 0.8333, 0.3339], ["H", 1.0, 0.3333, 0.3339], ["Ga", 0.9955, 0.4997, 0.9997], ["Ga", 0.1619, 0.8319, 0.0011], ["Ga", 0.9854, 0.9915, 0.9973], ["Ga", 0.1592, 0.3291, 0.002], ["Ga", 0.3274, 0.6651, 0.0014], ["Ga", 0.3282, 0.1642, 0.9996], ["Ga", 0.4943, 0.4969, 0.0006], ["Ga", 0.6615, 0.8316, 0.9997], ["Ga", 0.4953, 0.0012, 0.0005], ["Ga", 0.66, 0.3297, 0.0003], ["Ga", 0.8272, 0.6639, 0.0024], ["Ga", 0.8273, 0.1706, 0.0007], ["N", 0.1616, 0.6648, 0.0138], ["N", 0.3269, 0.9978, 0.0137], ["N", 0.1565, 0.1581, 0.0116], ["N", 0.3283, 0.4978, 0.0143], ["N", 0.4954, 0.8328, 0.0126], ["N", 0.4939, 0.3316, 0.0137], ["N", 0.6601, 0.6644, 0.0135], ["N", 0.8271, 0.0015, 0.0125], ["N", 0.6598, 0.1651, 0.0147], ["N", 0.8274, 0.4959, 0.0137], ["N", 0.9945, 0.8335, 0.0136], ["N", 0.9969, 0.3352, 0.0141], ["Ga", 0.1657, 0.6661, 0.0543], ["Ga", 0.3328, 0.9999, 0.0542], ["Ga", 0.1651, 0.1645, 0.0534], ["Ga", 0.3331, 0.4998, 0.0545], ["Ga", 0.4999, 0.8337, 0.0539], ["Ga", 0.4995, 0.3331, 0.0541], ["Ga", 0.6655, 0.6663, 0.0543], ["Ga", 0.8332, 0.0006, 0.0536], ["Ga", 0.666, 0.1666, 0.0546], ["Ga", 0.8327, 0.4988, 0.0542], ["Ga", 0.9998, 0.8344, 0.0541], ["Ga", 0.9996, 0.334, 0.0544], ["N", 0.0, 0.5, 0.0675], ["N", 0.1667, 0.8333, 0.0675], ["N", 0.0, 0.0, 0.0675], ["N", 0.1667, 0.3333, 0.0675], ["N", 0.3333, 0.6667, 0.0675], ["N", 0.3333, 0.1667, 0.0675], ["N", 0.5, 0.5, 0.0675], ["N", 0.6667, 0.8333, 0.0675], ["N", 0.5, 0.0, 0.0675], ["N", 0.6667, 0.3333, 0.0675], ["N", 0.8333, 0.6667, 0.0675], ["N", 0.8333, 0.1667, 0.0675], ["Ga", 0.0, 0.5, 0.1083], ["Ga", 0.1667, 0.8333, 0.1083], ["Ga", 0.0, 0.0, 0.1083], ["Ga", 0.1667, 0.3333, 0.1083], ["Ga", 0.3333, 0.6667, 0.1083], ["Ga", 0.3333, 0.1667, 0.1083], ["Ga", 0.5, 0.5, 0.1083], ["Ga", 0.6667, 0.8333, 0.1083], ["Ga", 0.5, 0.0, 0.1083], ["Ga", 0.6667, 0.3333, 0.1083], ["Ga", 0.8333, 0.6667, 0.1083], ["Ga", 0.8333, 0.1667, 0.1083], ["N", 0.1667, 0.6667, 0.1217], ["N", 0.3333, 1.0, 0.1217], ["N", 0.1667, 0.1667, 0.1217], ["N", 0.3333, 0.5, 0.1217], ["N", 0.5, 0.8333, 0.1217], ["N", 0.5, 0.3333, 0.1217], ["N", 0.6667, 0.6667, 0.1217], ["N", 0.8333, 1.0, 0.1217], ["N", 0.6667, 0.1667, 0.1217], ["N", 0.8333, 0.5, 0.1217], ["N", 0.0, 0.8333, 0.1217], ["N", 1.0, 0.3333, 0.1217], ["Ga", 0.1667, 0.6667, 0.1625], ["Ga", 0.3333, 1.0, 0.1625], ["Ga", 0.1667, 0.1667, 0.1625], ["Ga", 0.3333, 0.5, 0.1625], ["Ga", 0.5, 0.8333, 0.1625], ["Ga", 0.5, 0.3333, 0.1625], ["Ga", 0.6667, 0.6667, 0.1625], ["Ga", 0.8333, 1.0, 0.1625], ["Ga", 0.6667, 0.1667, 0.1625], ["Ga", 0.8333, 0.5, 0.1625], ["Ga", 0.0, 0.8333, 0.1625], ["Ga", 1.0, 0.3333, 0.1625], ["N", 0.0, 0.5, 0.1759], ["N", 0.1667, 0.8333, 0.1759], ["N", 0.0, 0.0, 0.1759], ["N", 0.1667, 0.3333, 0.1759], ["N", 0.3333, 0.6667, 0.1759], ["N", 0.3333, 0.1667, 0.1759], ["N", 0.5, 0.5, 0.1759], ["N", 0.6667, 0.8333, 0.1759], ["N", 0.5, 0.0, 0.1759], ["N", 0.6667, 0.3333, 0.1759], ["N", 0.8333, 0.6667, 0.1759], ["N", 0.8333, 0.1667, 0.1759], ["Ga", 0.0, 0.5, 0.2167], ["Ga", 0.1667, 0.8333, 0.2167], ["Ga", 0.0, 0.0, 0.2167], ["Ga", 0.1667, 0.3333, 0.2167], ["Ga", 0.3333, 0.6667, 0.2167], ["Ga", 0.3333, 0.1667, 0.2167], ["Ga", 0.5, 0.5, 0.2167], ["Ga", 0.6667, 0.8333, 0.2167], ["Ga", 0.5, 0.0, 0.2167], ["Ga", 0.6667, 0.3333, 0.2167], ["Ga", 0.8333, 0.6667, 0.2167], ["Ga", 0.8333, 0.1667, 0.2167], ["N", 0.1667, 0.6667, 0.23], ["N", 0.3333, 1.0, 0.23], ["N", 0.1667, 0.1667, 0.23], ["N", 0.3333, 0.5, 0.23], ["N", 0.5, 0.8333, 0.23], ["N", 0.5, 0.3333, 0.23], ["N", 0.6667, 0.6667, 0.23], ["N", 0.8333, 1.0, 0.23], ["N", 0.6667, 0.1667, 0.23], ["N", 0.8333, 0.5, 0.23], ["N", 0.0, 0.8333, 0.23], ["N", 1.0, 0.3333, 0.23], ["H", 0.3333, 1.0, 0.2513], ["H", 0.1667, 0.1667, 0.2513], ["H", 0.3333, 0.5, 0.2513], ["H", 0.5, 0.8333, 0.2513], ["H", 0.6667, 0.6667, 0.2513], ["H", 0.6667, 0.1667, 0.2513], ["H", 0.8333, 0.5, 0.2513], ["H", 0.0, 0.8333, 0.2513], ["H", 1.0, 0.3333, 0.2513], ["O", 0.2925, 0.7714, 0.7382], ["O", 0.984, 0.5213, 0.9607], ["Nb", 0.5016, 0.8406, 0.6488], ["O", 0.6686, 0.8227, 0.9615], ["P", 0.139, 0.8645, 0.8821], ["O", 0.4998, 0.4258, 0.6252], ["O", 0.095, 0.4244, 0.8681], ["Nb", 0.4369, 0.7417, 0.7542], ["O", 0.0599, 0.5129, 0.6205], ["O", 0.1829, 0.1954, 0.7821], ["O", 0.5867, 0.7171, 0.8848], ["O", 0.6051, 0.0185, 0.6678], ["O", 0.7958, 0.0191, 0.9257], ["O", 0.2827, 0.1272, 0.6231], ["P", 0.9526, 0.3747, 0.8491], ["O", 0.1378, 0.6526, 0.7817], ["O", 0.5713, 0.7488, 0.8249], ["O", 0.8681, 0.1629, 0.6822], ["O", 0.3158, 0.6407, 0.9626], ["Nb", 0.1396, 0.7427, 0.8203], ["Nb", 0.0364, 0.9583, 0.6975], ["O", 0.9323, 0.9467, 0.9592], ["O", 0.8822, 0.5372, 0.9155], ["O", 0.6771, 0.299, 0.9108], ["P", 0.2274, 0.4188, 0.8774], ["O", 0.2187, 0.2785, 0.8781], ["Nb", 0.3115, 0.49, 0.9461], ["O", 0.8376, 0.6652, 0.9639], ["O", 0.2844, 0.6866, 0.8303], ["P", 0.1533, 0.1289, 0.6347], ["O", 0.0755, 0.755, 0.8589], ["O", 0.1783, 0.0107, 0.8737], ["O", 0.8547, 0.4043, 0.6774], ["O", 0.3083, 0.2214, 0.8295], ["P", 0.8034, 0.1464, 0.7117], ["O", 0.4627, 0.4915, 0.9621], ["Nb", 0.7431, 0.8569, 0.7466], ["O", 0.0921, 0.1132, 0.7234], ["O", 0.5833, 0.2769, 0.6563], ["P", 0.9131, 0.7242, 0.7778], ["O", 0.8204, 0.711, 0.6202], ["O", 0.8911, 0.8593, 0.6714], ["O", 0.2465, 0.9133, 0.8131], ["P", 0.9969, 0.5272, 0.6842], ["O", 0.0519, 0.8172, 0.9086], ["Nb", 0.0989, 0.7214, 0.7413], ["O", 0.0157, 0.5673, 0.7162], ["P", 0.1758, 0.2061, 0.8153], ["O", 0.785, 0.7854, 0.9198], ["O", 0.0204, 0.4761, 0.8235], ["O", 0.5598, 0.7057, 0.7337], ["Nb", 0.1758, 0.6663, 0.6429], ["O", 0.3516, 0.1714, 0.9616], ["O", 0.7355, 0.9904, 0.7213], ["O", 0.4953, 0.0351, 0.9632], ["O", 0.0196, 0.6585, 0.6681], ["O", 0.1383, 0.804, 0.9631], ["O", 0.4999, 0.8976, 0.8685], ["Nb", 0.7261, 0.4518, 0.8856], ["O", 0.2648, 0.4874, 0.9067], ["O", 0.1442, 0.0942, 0.6667], ["P", 0.6854, 0.6742, 0.8976], ["O", 0.8734, 0.8543, 0.7234], ["O", 0.677, 0.5379, 0.6618], ["O", 0.5021, 0.0344, 0.9109], ["O", 0.1685, 0.8033, 0.6222], ["O", 0.3463, 0.6764, 0.6235], ["Nb", 0.361, 0.2077, 0.8702], ["Nb", 0.172, 0.4963, 0.7967], ["O", 0.1975, 0.3628, 0.8173], ["O", 0.5857, 0.8855, 0.7697], ["O", 0.9428, 0.7034, 0.808], ["O", 0.1658, 0.3434, 0.9632], ["O", 0.923, 0.2296, 0.7326], ["O", 0.5539, 0.3563, 0.8655], ["O", 0.8303, 0.2306, 0.9654], ["Nb", 0.4954, 0.1729, 0.9411], ["O", 0.3563, 0.5979, 0.78], ["Nb", 0.9811, 0.6901, 0.9421], ["O", 0.7803, 0.6544, 0.8761], ["Nb", 0.7277, 0.2062, 0.6619], ["O", 0.8986, 0.6062, 0.7582], ["O", 0.4366, 0.08, 0.8625], ["Nb", 0.732, 0.7329, 0.651], ["O", 0.1193, 0.51, 0.6752], ["O", 0.6423, 0.3236, 0.9617], ["O", 0.2789, 0.861, 0.8898], ["O", 0.3375, 0.7819, 0.6686], ["Nb", 0.46, 0.7198, 0.8514], ["Nb", 0.041, 0.1773, 0.7553], ["O", 0.0415, 0.0983, 0.8262], ["O", 0.7946, 0.1974, 0.6271], ["P", 0.7962, 0.9079, 0.9418], ["O", 0.0166, 0.0096, 0.6223], ["O", 0.5855, 0.7449, 0.6701], ["O", 0.054, 0.8451, 0.765], ["O", 0.3514, 0.517, 0.859], ["O", 0.7888, 0.7488, 0.775], ["O", 0.0912, 0.3713, 0.7689], ["O", 0.6525, 0.8141, 0.6232], ["O", 0.8672, 0.4357, 0.8636], ["O", 0.8751, 0.2261, 0.8436], ["O", 0.888, 0.0252, 0.7682], ["P", 0.4383, 0.9762, 0.8833], ["P", 0.6165, 0.4128, 0.6409], ["O", 0.5021, 0.9577, 0.6202], ["O", 0.1164, 0.8581, 0.7116], ["O", 0.1623, 0.2694, 0.6268], ["O", 0.964, 0.3279, 0.9147], ["O", 0.3918, 0.2041, 0.9074], ["Nb", 0.8534, 0.3501, 0.9359], ["O", 0.6968, 0.192, 0.7089], ["O", 0.7243, 0.4265, 0.6187], ["O", 0.6149, 0.5274, 0.9108]]}, "structure_after_r2scan": {"lattice_angstrom": [[9.567, 5.524, 0.0], [-9.567, 5.524, 0.0], [0.0, 0.0, 47.943]], "sites_fractional": [["Ga", 0.0093, 0.5026, 0.5841], ["Ga", 0.1688, 0.8316, 0.5842], ["Ga", 0.0003, 0.9983, 0.584], ["Ga", 0.1658, 0.3259, 0.5876], ["Ga", 0.3392, 0.668, 0.5849], ["Ga", 0.3312, 0.1616, 0.5844], ["Ga", 0.5, 0.4905, 0.5868], ["Ga", 0.6669, 0.8297, 0.5849], ["Ga", 0.5014, 0.9967, 0.5835], ["Ga", 0.676, 0.3429, 0.5836], ["Ga", 0.8351, 0.6673, 0.5848], ["Ga", 0.8293, 0.1706, 0.589], ["N", 0.1744, 0.6684, 0.5703], ["N", 0.3351, 0.9987, 0.5715], ["N", 0.1674, 0.1656, 0.5708], ["N", 0.3336, 0.4941, 0.5743], ["N", 0.5038, 0.8307, 0.5703], ["N", 0.5006, 0.328, 0.5718], ["N", 0.6624, 0.6592, 0.572], ["N", 0.8328, 0.0034, 0.5737], ["N", 0.6685, 0.1708, 0.5724], ["N", 0.8449, 0.5064, 0.5706], ["N", 0.0026, 0.8337, 0.5713], ["N", 0.0003, 0.3279, 0.5736], ["Ga", 0.1679, 0.6672, 0.5306], ["Ga", 0.3333, 0.9999, 0.5309], ["Ga", 0.1668, 0.1671, 0.5308], ["Ga", 0.3332, 0.4988, 0.5322], ["Ga", 0.5002, 0.8324, 0.5305], ["Ga", 0.4997, 0.3327, 0.5311], ["Ga", 0.6655, 0.6653, 0.5313], ["Ga", 0.833, 0.0013, 0.532], ["Ga", 0.6676, 0.1674, 0.5314], ["Ga", 0.8357, 0.5018, 0.5305], ["Ga", 0.0005, 0.8334, 0.5309], ["Ga", 0.9999, 0.3316, 0.5321], ["N", 0.0, 0.5, 0.5177], ["N", 0.1667, 0.8333, 0.5177], ["N", 0.0, 0.0, 0.5177], ["N", 0.1667, 0.3333, 0.5177], ["N", 0.3333, 0.6667, 0.5177], ["N", 0.3333, 0.1667, 0.5177], ["N", 0.5, 0.5, 0.5177], ["N", 0.6667, 0.8333, 0.5177], ["N", 0.5, 0.0, 0.5177], ["N", 0.6667, 0.3333, 0.5177], ["N", 0.8333, 0.6667, 0.5177], ["N", 0.8333, 0.1667, 0.5177], ["Ga", 0.0, 0.5, 0.4769], ["Ga", 0.1667, 0.8333, 0.4769], ["Ga", 0.0, 0.0, 0.4769], ["Ga", 0.1667, 0.3333, 0.4769], ["Ga", 0.3333, 0.6667, 0.4769], ["Ga", 0.3333, 0.1667, 0.4769], ["Ga", 0.5, 0.5, 0.4769], ["Ga", 0.6667, 0.8333, 0.4769], ["Ga", 0.5, 0.0, 0.4769], ["Ga", 0.6667, 0.3333, 0.4769], ["Ga", 0.8333, 0.6667, 0.4769], ["Ga", 0.8333, 0.1667, 0.4769], ["N", 0.1667, 0.6667, 0.4635], ["N", 0.3333, 1.0, 0.4635], ["N", 0.1667, 0.1667, 0.4635], ["N", 0.3333, 0.5, 0.4635], ["N", 0.5, 0.8333, 0.4635], ["N", 0.5, 0.3333, 0.4635], ["N", 0.6667, 0.6667, 0.4635], ["N", 0.8333, 1.0, 0.4635], ["N", 0.6667, 0.1667, 0.4635], ["N", 0.8333, 0.5, 0.4635], ["N", 0.0, 0.8333, 0.4635], ["N", 1.0, 0.3333, 0.4635], ["Ga", 0.1667, 0.6667, 0.4227], ["Ga", 0.3333, 1.0, 0.4227], ["Ga", 0.1667, 0.1667, 0.4227], ["Ga", 0.3333, 0.5, 0.4227], ["Ga", 0.5, 0.8333, 0.4227], ["Ga", 0.5, 0.3333, 0.4227], ["Ga", 0.6667, 0.6667, 0.4227], ["Ga", 0.8333, 1.0, 0.4227], ["Ga", 0.6667, 0.1667, 0.4227], ["Ga", 0.8333, 0.5, 0.4227], ["Ga", 0.0, 0.8333, 0.4227], ["Ga", 1.0, 0.3333, 0.4227], ["N", 0.0, 0.5, 0.4094], ["N", 0.1667, 0.8333, 0.4094], ["N", 0.0, 0.0, 0.4094], ["N", 0.1667, 0.3333, 0.4094], ["N", 0.3333, 0.6667, 0.4094], ["N", 0.3333, 0.1667, 0.4094], ["N", 0.5, 0.5, 0.4094], ["N", 0.6667, 0.8333, 0.4094], ["N", 0.5, 0.0, 0.4094], ["N", 0.6667, 0.3333, 0.4094], ["N", 0.8333, 0.6667, 0.4094], ["N", 0.8333, 0.1667, 0.4094], ["Ga", 0.0, 0.5, 0.3685], ["Ga", 0.1667, 0.8333, 0.3685], ["Ga", 0.0, 0.0, 0.3685], ["Ga", 0.1667, 0.3333, 0.3685], ["Ga", 0.3333, 0.6667, 0.3685], ["Ga", 0.3333, 0.1667, 0.3685], ["Ga", 0.5, 0.5, 0.3685], ["Ga", 0.6667, 0.8333, 0.3685], ["Ga", 0.5, 0.0, 0.3685], ["Ga", 0.6667, 0.3333, 0.3685], ["Ga", 0.8333, 0.6667, 0.3685], ["Ga", 0.8333, 0.1667, 0.3685], ["N", 0.1667, 0.6667, 0.3552], ["N", 0.3333, 1.0, 0.3552], ["N", 0.1667, 0.1667, 0.3552], ["N", 0.3333, 0.5, 0.3552], ["N", 0.5, 0.8333, 0.3552], ["N", 0.5, 0.3333, 0.3552], ["N", 0.6667, 0.6667, 0.3552], ["N", 0.8333, 1.0, 0.3552], ["N", 0.6667, 0.1667, 0.3552], ["N", 0.8333, 0.5, 0.3552], ["N", 0.0, 0.8333, 0.3552], ["N", 1.0, 0.3333, 0.3552], ["H", 0.3333, 1.0, 0.3339], ["H", 0.1667, 0.1667, 0.3339], ["H", 0.3333, 0.5, 0.3339], ["H", 0.5, 0.8333, 0.3339], ["H", 0.6667, 0.6667, 0.3339], ["H", 0.6667, 0.1667, 0.3339], ["H", 0.8333, 0.5, 0.3339], ["H", 0.0, 0.8333, 0.3339], ["H", 1.0, 0.3333, 0.3339], ["Ga", 0.9985, 0.5023, 0.9999], ["Ga", 0.1648, 0.8341, 0.0012], ["Ga", 0.9894, 0.9954, 0.9975], ["Ga", 0.1625, 0.3319, 0.0018], ["Ga", 0.3302, 0.6677, 0.0015], ["Ga", 0.3318, 0.1665, 0.9994], ["Ga", 0.4975, 0.4997, 0.0005], ["Ga", 0.6654, 0.8351, 0.9992], ["Ga", 0.4981, 0.0034, 0.0001], ["Ga", 0.663, 0.3321, 0.0003], ["Ga", 0.8307, 0.667, 0.0019], ["Ga", 0.8305, 0.1736, 0.0004], ["N", 0.1643, 0.667, 0.014], ["N", 0.33, 0.0001, 0.0136], ["N", 0.1603, 0.1613, 0.0116], ["N", 0.3312, 0.5002, 0.0143], ["N", 0.499, 0.8353, 0.0124], ["N", 0.4969, 0.3341, 0.0136], ["N", 0.6637, 0.6677, 0.0132], ["N", 0.8303, 0.0044, 0.0126], ["N", 0.6629, 0.1675, 0.0145], ["N", 0.8303, 0.4989, 0.0135], ["N", 0.9975, 0.8362, 0.0135], ["N", 0.0, 0.3378, 0.014], ["Ga", 0.1661, 0.6664, 0.0544], ["Ga", 0.3333, 0.0003, 0.0541], ["Ga", 0.1655, 0.1649, 0.0534], ["Ga", 0.3333, 0.5, 0.0545], ["Ga", 0.5004, 0.8342, 0.0538], ["Ga", 0.4997, 0.3334, 0.0541], ["Ga", 0.666, 0.6668, 0.0541], ["Ga", 0.8334, 0.0009, 0.0535], ["Ga", 0.6662, 0.1668, 0.0544], ["Ga", 0.8329, 0.4993, 0.0542], ["Ga", 0.0001, 0.8346, 0.0541], ["Ga", 0.9999, 0.3342, 0.0544], ["N", 0.0, 0.5, 0.0675], ["N", 0.1667, 0.8333, 0.0675], ["N", 0.0, 0.0, 0.0675], ["N", 0.1667, 0.3333, 0.0675], ["N", 0.3333, 0.6667, 0.0675], ["N", 0.3333, 0.1667, 0.0675], ["N", 0.5, 0.5, 0.0675], ["N", 0.6667, 0.8333, 0.0675], ["N", 0.5, 0.0, 0.0675], ["N", 0.6667, 0.3333, 0.0675], ["N", 0.8333, 0.6667, 0.0675], ["N", 0.8333, 0.1667, 0.0675], ["Ga", 0.0, 0.5, 0.1083], ["Ga", 0.1667, 0.8333, 0.1083], ["Ga", 0.0, 0.0, 0.1083], ["Ga", 0.1667, 0.3333, 0.1083], ["Ga", 0.3333, 0.6667, 0.1083], ["Ga", 0.3333, 0.1667, 0.1083], ["Ga", 0.5, 0.5, 0.1083], ["Ga", 0.6667, 0.8333, 0.1083], ["Ga", 0.5, 0.0, 0.1083], ["Ga", 0.6667, 0.3333, 0.1083], ["Ga", 0.8333, 0.6667, 0.1083], ["Ga", 0.8333, 0.1667, 0.1083], ["N", 0.1667, 0.6667, 0.1217], ["N", 0.3333, 1.0, 0.1217], ["N", 0.1667, 0.1667, 0.1217], ["N", 0.3333, 0.5, 0.1217], ["N", 0.5, 0.8333, 0.1217], ["N", 0.5, 0.3333, 0.1217], ["N", 0.6667, 0.6667, 0.1217], ["N", 0.8333, 1.0, 0.1217], ["N", 0.6667, 0.1667, 0.1217], ["N", 0.8333, 0.5, 0.1217], ["N", 0.0, 0.8333, 0.1217], ["N", 1.0, 0.3333, 0.1217], ["Ga", 0.1667, 0.6667, 0.1625], ["Ga", 0.3333, 1.0, 0.1625], ["Ga", 0.1667, 0.1667, 0.1625], ["Ga", 0.3333, 0.5, 0.1625], ["Ga", 0.5, 0.8333, 0.1625], ["Ga", 0.5, 0.3333, 0.1625], ["Ga", 0.6667, 0.6667, 0.1625], ["Ga", 0.8333, 1.0, 0.1625], ["Ga", 0.6667, 0.1667, 0.1625], ["Ga", 0.8333, 0.5, 0.1625], ["Ga", 0.0, 0.8333, 0.1625], ["Ga", 1.0, 0.3333, 0.1625], ["N", 0.0, 0.5, 0.1759], ["N", 0.1667, 0.8333, 0.1759], ["N", 0.0, 0.0, 0.1759], ["N", 0.1667, 0.3333, 0.1759], ["N", 0.3333, 0.6667, 0.1759], ["N", 0.3333, 0.1667, 0.1759], ["N", 0.5, 0.5, 0.1759], ["N", 0.6667, 0.8333, 0.1759], ["N", 0.5, 0.0, 0.1759], ["N", 0.6667, 0.3333, 0.1759], ["N", 0.8333, 0.6667, 0.1759], ["N", 0.8333, 0.1667, 0.1759], ["Ga", 0.0, 0.5, 0.2167], ["Ga", 0.1667, 0.8333, 0.2167], ["Ga", 0.0, 0.0, 0.2167], ["Ga", 0.1667, 0.3333, 0.2167], ["Ga", 0.3333, 0.6667, 0.2167], ["Ga", 0.3333, 0.1667, 0.2167], ["Ga", 0.5, 0.5, 0.2167], ["Ga", 0.6667, 0.8333, 0.2167], ["Ga", 0.5, 0.0, 0.2167], ["Ga", 0.6667, 0.3333, 0.2167], ["Ga", 0.8333, 0.6667, 0.2167], ["Ga", 0.8333, 0.1667, 0.2167], ["N", 0.1667, 0.6667, 0.23], ["N", 0.3333, 1.0, 0.23], ["N", 0.1667, 0.1667, 0.23], ["N", 0.3333, 0.5, 0.23], ["N", 0.5, 0.8333, 0.23], ["N", 0.5, 0.3333, 0.23], ["N", 0.6667, 0.6667, 0.23], ["N", 0.8333, 1.0, 0.23], ["N", 0.6667, 0.1667, 0.23], ["N", 0.8333, 0.5, 0.23], ["N", 0.0, 0.8333, 0.23], ["N", 1.0, 0.3333, 0.23], ["H", 0.3333, 1.0, 0.2513], ["H", 0.1667, 0.1667, 0.2513], ["H", 0.3333, 0.5, 0.2513], ["H", 0.5, 0.8333, 0.2513], ["H", 0.6667, 0.6667, 0.2513], ["H", 0.6667, 0.1667, 0.2513], ["H", 0.8333, 0.5, 0.2513], ["H", 0.0, 0.8333, 0.2513], ["H", 1.0, 0.3333, 0.2513], ["O", 0.3105, 0.7861, 0.739], ["O", 0.9908, 0.5259, 0.961], ["Nb", 0.5095, 0.8554, 0.6491], ["O", 0.6784, 0.8322, 0.9609], ["P", 0.1563, 0.8742, 0.8824], ["O", 0.4993, 0.4368, 0.6254], ["O", 0.1125, 0.4414, 0.8688], ["Nb", 0.4572, 0.7591, 0.7555], ["O", 0.0637, 0.5205, 0.6205], ["O", 0.202, 0.2137, 0.7814], ["O", 0.6011, 0.7266, 0.8851], ["O", 0.6032, 0.0366, 0.6682], ["O", 0.805, 0.0268, 0.9247], ["O", 0.2885, 0.1364, 0.6226], ["P", 0.9704, 0.3882, 0.8495], ["O", 0.1563, 0.6671, 0.7826], ["O", 0.5871, 0.7535, 0.8249], ["O", 0.8729, 0.1722, 0.6813], ["O", 0.3211, 0.6464, 0.9627], ["Nb", 0.1617, 0.7594, 0.8207], ["Nb", 0.0525, 0.9755, 0.6972], ["O", 0.9419, 0.9592, 0.9592], ["O", 0.8976, 0.5457, 0.9151], ["O", 0.6902, 0.3099, 0.9105], ["P", 0.2442, 0.4335, 0.8777], ["O", 0.234, 0.2924, 0.8786], ["Nb", 0.3184, 0.4965, 0.9464], ["O", 0.8473, 0.6727, 0.9635], ["O", 0.3027, 0.699, 0.8307], ["P", 0.1604, 0.14, 0.6343], ["O", 0.0926, 0.7646, 0.8593], ["O", 0.1937, 0.0198, 0.8734], ["O", 0.8639, 0.4216, 0.6776], ["O", 0.3229, 0.2359, 0.8294], ["P", 0.8194, 0.1656, 0.7115], ["O", 0.4701, 0.4978, 0.9621], ["Nb", 0.7645, 0.8827, 0.748], ["O", 0.1152, 0.133, 0.7224], ["O", 0.5879, 0.2946, 0.6569], ["P", 0.9405, 0.7513, 0.7781], ["O", 0.8273, 0.7256, 0.6202], ["O", 0.9072, 0.8737, 0.6715], ["O", 0.2716, 0.93, 0.8138], ["P", 0.0068, 0.544, 0.6843], ["O", 0.0708, 0.8269, 0.9089], ["Nb", 0.1197, 0.7426, 0.7409], ["O", 0.0299, 0.5862, 0.7162], ["P", 0.19, 0.2181, 0.8147], ["O", 0.8001, 0.7961, 0.9199], ["O", 0.0375, 0.4894, 0.8239], ["O", 0.5819, 0.7264, 0.7352], ["Nb", 0.1838, 0.674, 0.6424], ["O", 0.3579, 0.1739, 0.9614], ["O", 0.7486, 0.0129, 0.7229], ["O", 0.5008, 0.0368, 0.9628], ["O", 0.0293, 0.6736, 0.668], ["O", 0.1483, 0.8093, 0.9631], ["O", 0.5189, 0.9128, 0.8673], ["Nb", 0.7389, 0.4616, 0.8855], ["O", 0.2833, 0.5039, 0.9067], ["O", 0.1562, 0.112, 0.6663], ["P", 0.7011, 0.685, 0.8977], ["O", 0.8927, 0.8823, 0.7235], ["O", 0.6793, 0.5545, 0.6613], ["O", 0.5204, 0.0464, 0.9105], ["O", 0.1744, 0.8107, 0.6221], ["O", 0.3536, 0.6849, 0.6235], ["Nb", 0.3729, 0.2177, 0.8701], ["Nb", 0.1906, 0.5131, 0.7971], ["O", 0.2069, 0.372, 0.8172], ["O", 0.6052, 0.9029, 0.7714], ["O", 0.9683, 0.7293, 0.8081], ["O", 0.1723, 0.3482, 0.9631], ["O", 0.946, 0.2519, 0.7306], ["O", 0.5664, 0.3687, 0.8656], ["O", 0.8366, 0.2322, 0.9649], ["Nb", 0.5027, 0.1767, 0.9412], ["O", 0.3775, 0.6152, 0.7812], ["Nb", 0.9912, 0.6948, 0.9423], ["O", 0.7949, 0.6658, 0.876], ["Nb", 0.7327, 0.2219, 0.6624], ["O", 0.922, 0.6322, 0.7584], ["O", 0.4532, 0.0937, 0.8623], ["Nb", 0.7433, 0.7517, 0.6512], ["O", 0.1265, 0.5225, 0.6751], ["O", 0.6494, 0.3267, 0.9617], ["O", 0.2979, 0.8728, 0.8893], ["O", 0.3443, 0.7933, 0.6683], ["Nb", 0.4788, 0.7313, 0.8515], ["Nb", 0.0672, 0.2035, 0.7538], ["O", 0.0568, 0.104, 0.8245], ["O", 0.795, 0.2096, 0.6272], ["P", 0.8069, 0.9181, 0.9415], ["O", 0.0229, 0.0199, 0.6224], ["O", 0.6039, 0.7723, 0.6712], ["O", 0.0814, 0.8698, 0.765], ["O", 0.3668, 0.5283, 0.8587], ["O", 0.8172, 0.7777, 0.7753], ["O", 0.1186, 0.3957, 0.7675], ["O", 0.6579, 0.826, 0.6234], ["O", 0.8804, 0.445, 0.8635], ["O", 0.8978, 0.2394, 0.8442], ["O", 0.9126, 0.0554, 0.7676], ["P", 0.4568, 0.9893, 0.8827], ["P", 0.618, 0.4274, 0.6409], ["O", 0.5068, 0.9674, 0.62], ["O", 0.1324, 0.874, 0.7112], ["O", 0.1685, 0.2796, 0.6262], ["O", 0.9774, 0.3374, 0.9151], ["O", 0.4035, 0.211, 0.9073], ["Nb", 0.8631, 0.3554, 0.9358], ["O", 0.7141, 0.2134, 0.7092], ["O", 0.7231, 0.4397, 0.6182], ["O", 0.6311, 0.5388, 0.9111]]}, "definitions": "The barrier for holes is the channel's valence edge less the insulator's, and that for electrons is the insulator's conduction edge less the channel's. By our own rule, the glass's valence edge passes over one filled level for every 20 anions, which in oxides usually puts it 0.2 to 0.7 eV under the highest, and with nitrogen can put it further. Its conduction edge passes over up to as many empty levels that are spread over fewer than ten atoms.", "run_times": ["r²SCAN and HSE06 on the channel's crystal (4 atoms): 11 s on 16 vCPUs (Intel Xeon).", "melt, quench and vibrations of the glass with PET-MAD, 6 runs (105 atoms): 1,366 to 2,475 s each on 4 vCPUs (AMD EPYC).", "r²SCAN relaxation of the glass in the DFT code, 6 runs (105 atoms): 176 to 1,262 s each on 16 vCPUs (AMD EPYC, Intel Xeon).", "levels of the glass in the DFT code, once with HSE06 and twice with dielectric-dependent PBE0, 6 runs (105 atoms): 277 to 709 s each on 16 vCPUs (AMD EPYC, Intel Xeon).", "melt and quench of the insulator on the channel with PET-MAD, 10 runs (282 atoms): 1,297 to 1,551 s each on 16 vCPUs (AMD EPYC).", "r²SCAN relaxation of the stack in the DFT code, 10 runs (372 atoms): 467 to 1,531 s each on 16 vCPUs (Intel Xeon)."]}